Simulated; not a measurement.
{"formula": "BaZnB2O5", "space_group": "C2", "property": "second-order optical susceptibility", "method": {"name": "r²SCAN perturbation theory to third order, for the electrons at low frequency with the ions held", "program": "The DFT code, with our own scripts for the figures over directions", "known_error": "In our tests on 17 crystals with gaps over 1.5 eV in r²SCAN, a main entry was typically 15% from the one measured with infrared light and at worst 3 times it, in NaNO₂, and small entries were far rougher."}, "notes": ["The response has local fields but no excitons, and keeps r²SCAN's own gap, which is about 4.2 eV on its k-mesh, though a mesh can miss the band edges.", "d is half of χ⁽²⁾, in Voigt's notation with x along a, y along b and z normal to both. Symmetry, and Kleinman's at low frequency, gives the entries that aren't listed, and all change sign in the inverted crystal.", "A powder's d is Kurtz and Perry's root mean square over orientations, which ignores phase matching. The largest d is a size, without its sign.", "Miller's ratio is the powder's d over the cube of the mean linear susceptibility.", "r²SCAN can make the gap of an oxide of Zn far too narrow and the electrons' response too large, as in our tests it made ZnO's d₃₃ three times what Zu et al. (arXiv:2304.14532) measured.", "The remaining notes are on the crystal's structure and ground state.", "The gap in r²SCAN is typically 20 to 30% too narrow, by our tests."], "structure": {"cell": {"a": 6.281, "b": 9.171, "c": 4.164, "beta": 99}, "sites": [["Ba", "2a", 0, 0, 0], ["Zn", "2b", 0, 0.4027, 0.5], ["B", "4c", 0.1725, 0.6915, 0.3748], ["O", "2b", 0, 0.7593, 0.5], ["O", "4c", 0.1999, 0.2776, 0.7821], ["O", "4c", 0.2122, 0.5465, 0.4103]], "relaxed_in": "r²SCAN", "starting_structure": "a calculated one, made by putting other elements into a structure from the Materials Project or the Crystallography Open Database and relaxing it with the learned potential PET-OMat"}, "values": {"powder_d_pm_per_V": 1.69, "largest_d_with_pump_and_harmonic_polarised_alike_pm_per_V": 2.81, "light_polarised_for_that_d": "at θ = 60° from z and φ = 142° from x", "d_pm_per_V": {"d14": -1.55, "d16": 1.5, "d22": -1.35, "d23": 0.52}, "refractive_indices_for_light_polarised": {"at θ = 13° from z and φ = 0° from x": 1.62, "at θ = 77° from z and φ = 180° from x": 1.724, "along b": 1.74}, "miller_ratio_pm_per_V": 0.256}, "ground_state": {"method": "r²SCAN", "program": "dft", "energy_above_hull_meV_per_atom": 9, "magnetic_order": "none"}, "run_times": {"this_property": ["r²SCAN DFPT Raman tensors and χ⁽²⁾ with their ground state (9 atoms, 36 k-points, 96-point k-mesh for the density and further k-points of its own for the field's response): 29 s on 16 vCPUs (AMD EPYC)."]}}